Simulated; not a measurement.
{"formula": "Ba5Sm8Mn4O21", "space_group": "I4/m", "property": "refractive index and optical absorption", "method": {"name": "r²SCAN+U by independent particles, moved to HSE06's gap, without excitons, local fields, phonons or spin–orbit coupling", "program": "our DFT code", "known_error": "We have no test on magnets or with 4f electrons held in the core, and in our tests on 54 other crystals with direct gaps over 1.2 eV, it missed the refractive index measured below the gap by 3% on average."}, "notes": ["In a magnet one shift for all transitions is crude, and those within an ion's own shell, which colour many such crystals, are missing. The 4f electrons of Sm are held in the core, so every transition from or to them is missing, and the real crystal can absorb light below these onsets.", "The onsets share the error of HSE06's gap. In our tests on eight chalcogenides of divalent manganese, HSE06 missed the measured gap by 0.3 eV on average, and was about 1 eV too narrow in the one oxide.", "The remaining notes are on the crystal's structure and ground state.", "Sm is calculated as trivalent, with its 4f electrons held in the core, so their moment and levels are left out. Its PAW file is pslibrary's, regenerated with an added f projector that was set by agreement with VASP.", "Sm's empty 4f level may really lie below the conduction band, and narrow the gap.", "In our tests on oxides of divalent Mn or Ni, the gap in r²SCAN with a U was mostly too narrow, by up to 1.8 eV.", "r²SCAN+U can choose the wrong magnetic order, or give one to a crystal that really has none."], "caution": "Some of these results are doubtful; see the notes after them.", "values": {"refractive_index_at_long_wavelengths": 2.01, "electronic_permittivity": 4.06, "refractive_index_at_589_nm": 2.06, "refractive_index_at_589_nm_by_polarisation": {"across c": 2.07, "along c": 2.04}, "birefringence_at_long_wavelengths": 0.028, "birefringence_at_589_nm": 0.032, "abbe_number": 32, "onset_of_direct_absorption_at_1_per_μm_eV": 3.98, "onset_above_band_gap_eV": 0.82, "onset_of_direct_absorption_at_10_per_μm_eV": 5.35, "direct_absorption_at_589_nm_per_μm": 0, "efficiency_of_an_ideal_solar_cell_0.5_μm_thick_by_direct_absorption_percent": 0.6}, "structure": {"cell": {"a": 14.111, "c": 5.843}, "sites": [["Ba", "2a", 0, 0, 0], ["Ba", "8h", 0.1371, 0.4676, 0], ["Sm", "8h", 0.1687, 0.7529, 0], ["Sm", "8h", 0.3569, 0.5886, 0], ["Mn", "8h", 0.0402, 0.2514, 0], ["O", "2b", 0, 0, 0.5], ["O", "8h", 0.0341, 0.6245, 0], ["O", "16i", 0.047, 0.8213, 0.2487], ["O", "16i", 0.1477, 0.2594, 0.247]], "relaxed_in": "r²SCAN+U (U = 1.7 eV on Mn)", "starting_structure": "a measured one from the Crystallography Open Database"}, "ground_state": {"method": "r²SCAN+U", "program": "our DFT code", "energy_above_hull_meV_per_atom": 0, "magnetic_order_without_4f_moments": "antiferromagnetic"}, "notes_on_the_results": {"notes": ["Every transition is moved up by 0.92 eV, which makes the least direct gap 3.17 eV, as in HSE06. That is also its band gap.", "The transition across r²SCAN+U's least direct gap is forbidden or nearly so: its Kane energy 2|p|²/m is under 0.01 eV. The first transition at that point whose mean Kane energy is 1 eV or more lies 3.04 eV higher.", "Direct absorption that is under 1 per μm, but can still matter in a thick piece, begins at the least direct gap of 3.17 eV.", "Some polarisation reaches 1 per μm at 3.29 eV, and each has done so by 3.99 eV. But they don't all reach it at once until 4.20 eV. By axis, it is first reached at 3.97 eV across c and 3.29 eV along c.", "Sunlight (AM1.5G) offers 1.2 mA/cm² above the band gap of 3.17 eV, of which a film 500 nm thick on a mirror, with no reflection at its front, absorbs 0.2. With only the radiative loss of a perfect absorber with that gap, a film's efficiency would be 0.6%.", "The order of its spins splits polarisations that the given structure makes alike, so the spread of the onsets is unsure, and the birefringence may owe something to that order."]}, "run_times": {"this_property": ["Our DFT code, HSE06 single point with band energies (76 atoms, 6 k-points, bands at 3 k-points, spin-polarised): 67 min on 32 vCPUs (AMD EPYC).", "Our DFT code, r²SCAN+U single point with independent-particle optics (76 atoms, 48 k-points, 24-point k-mesh for the optics, 734 bands, k·p interpolation between the k-points, spin-polarised): 13 min on 16 vCPUs (AMD EPYC).", "Our DFT code, r²SCAN+U single point with independent-particle optics (76 atoms, 48 k-points, 1 k-point for the optics, 280 empty bands, spin-polarised): 5.0 min on 32 vCPUs (AMD EPYC).", "Together these used 42 vCPU-hours."]}}